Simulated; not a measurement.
{"formula": "La2NiPt", "space_group": "P2_1/m", "property": "plasma frequency and Fermi velocity", "method": {"name": "r²SCAN", "program": "The DFT code and BoltzTraP2 26.3.1", "known_error": "In our tests on 28 metals, its plasma frequencies missed the measured ones by 13% in the median and were mostly too high, most of all in the magnets Fe and FeSn, at 1.7 and 2.6 times the measured."}, "notes": ["BoltzTraP2 interpolated the bands from 5945 irreducible k-points. The sums over the Fermi surface are at 300 K, without spin–orbit coupling. The plasma frequency is Drude's, unscreened. All electrons are taken to have one mean free path λ, which isn't calculated. Correlations that make electrons heavier are left out."], "values": {"plasma_frequency_eV": 4.65, "rms_fermi_velocity_1e5_m_per_s": 5.12, "resistivity_times_mean_free_path_1e-16_ohm_m2": 12.4, "lowest_plasma_frequency_eV": 3.87, "highest_plasma_frequency_eV": 5.3, "resistivity_times_mean_free_path_along_best_axis_1e-16_ohm_m2": 9.59, "resistivity_times_mean_free_path_along_worst_axis_1e-16_ohm_m2": 17.2}, "structure": {"cell": {"a": 5.867, "b": 4.429, "c": 7.9, "beta": 109.97}, "sites": [["La", "2e", 0.2277, 0.25, 0.4358], ["La", "2e", 0.23, 0.25, 0.929], ["Ni", "2e", 0.6626, 0.25, 0.2928], ["Pt", "2e", 0.6669, 0.25, 0.7909]], "relaxed_in": "r²SCAN", "starting_structure": "a calculated one from the Alexandria database"}, "ground_state": {"method": "r²SCAN", "program": "dft", "energy_above_hull_meV_per_atom": 6, "magnetic_order": "none"}, "notes_on_the_results": {"notes": ["The plasma frequency is 5.30 eV along b, 4.65 at 4° from c and 3.87 at 4° from the normal to the bc plane, with a root mean square of 4.65. On their own k-mesh, these sums have 0.76 states per eV and atom at the Fermi level.", "The resistivity times λ is 9.59 × 10⁻¹⁶ Ω m² along b, 12.5 at 6° from c and 17.2 at 6° from the normal to the bc plane, with a harmonic mean of 12.4."]}, "run_times": {"this_property": ["r²SCAN single point with band energies, 14 runs (8 atoms, 240 k-points): from 13 s (bands at 118 k-points) to 43 s (bands at 1,189 k-points) on 16 vCPUs (AMD EPYC), summing to 6.3 min.", "BoltzTraP2, band interpolation and Boltzmann transport, 4 runs (8 atoms, 5 bands): from 4 s (118 irreducible k-points) to 32 s (2,134 irreducible k-points) on 4 vCPUs (AMD EPYC), summing to 50 s.", "BoltzTraP2, band interpolation and Boltzmann transport (8 atoms, 5 bands, 5,945 irreducible k-points): 84 s on 32 vCPUs (Intel Xeon).", "Together these used 2.5 vCPU-hours."]}}